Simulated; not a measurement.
{"formula": "NbCrCo", "space_group": "Amm2", "property": "orbital make-up of the electronic states", "method": {"name": "r²SCAN, with Löwdin's projections of the states", "program": "our DFT code", "known_error": "In our tests on 61 crystals, our DFT code and VASP agreed within 0.05 eV on a centre and 1 point on a share nine times in ten, but another choice of orbitals often changes a share by 10 to 60% of itself, and typically moves a centre by 0.1 eV, or by 0.3 for an early metal's d and 0.7 for a metal's p."}, "notes": ["Our DFT code projects the states on free atoms' orbitals, made orthogonal by Löwdin's method, and our own script averages over energy, so counts and shares are approximate.", "A shell's centre is the mean energy of the middle 80% of its filled states, over all its element's atoms, and its marks are the means around their 10% and 90% points. Its count includes its share of the bonds, so a formally empty shell has one too.", "Energies are from the Fermi level, and states are counted down to −12 eV, or −17 for Nb 4d and Cr 3d. A shell may have gaps between its marks, so its centre is a mean and needn't be a level. Weight in a distant band can pull a mark far out, and the centre too.", "Densities of states are of both spins, and are converged to about 5%, except beside narrow peaks and in dips. Those at the Fermi level are averaged over about 0.1 eV, so beside a steep edge they take in its tail.", "The rest of the states lies in shells that aren't named, such as most elements' outer s, or in no orbital, as between the atoms. Most metals' empty p shells aren't projected on, so their neighbours' counts and shares take in part of that weight.", "The remaining notes are on the crystal's structure and ground state.", "r²SCAN puts the magnetic metals Cr, Fe and Co too low in energy beside many of their compounds, so one that has been made can seem unstable, most of all where that element is among its competing phases.", "r²SCAN can give a metal moments that are too large, or that the real one lacks, and can choose the wrong order."], "caution": "The crystal's structure or ground state is in some doubt; see the notes after the results.", "structure": {"cell": {"a": 7.981, "b": 4.808, "c": 8.348}, "sites": [["Nb", "4c", 0.191, 0, 0], ["Nb", "4c", 0.3155, 0, 0.332], ["Cr", "2a", 0, 0, 0.4953], ["Cr", "2b", 0.5, 0, 0.8294], ["Cr", "4d", 0, 0.244, 0.2509], ["Co", "4c", 0.2502, 0, 0.6645], ["Co", "4e", 0.5, 0.246, 0.0797]], "relaxed_in": "r²SCAN", "starting_structure": "a calculated one, made by putting other elements into a structure from the Materials Project or the Crystallography Open Database and relaxing it with the learned potential PET-OMat"}, "values": {"filled_shells": {"Nb 4d": {"electrons_per_atom": 4.3, "centre_eV": -2.36, "lower_mark_eV": -4.5, "upper_mark_eV": -0.5}, "Cr 3d": {"electrons_per_atom": 5.2, "centre_eV": -2.05, "lower_mark_eV": -4.0, "upper_mark_eV": -0.6}, "Co 3d": {"electrons_per_atom": 7.7, "centre_eV": -2.59, "lower_mark_eV": -4.3, "upper_mark_eV": -0.8}}, "states_at_the_fermi_level_per_eV_per_atom": 0.9, "mean_states_per_eV_per_atom_in_ranges_from_the_fermi_level": {"−1.5 to 0 eV": 1.09, "−0.3 to 0 eV": 0.86, "0 to 0.3 eV": 1.08, "0 to 1.5 eV": 1.1}, "shares_at_the_fermi_level_percent": {"Nb 4d": 32, "Co 3d": 30, "Cr 3d": 30, "the rest": 8}, "states_at_the_fermi_level_per_eV_per_atom_of_its_element": {"Nb 4d": 0.87, "Cr 3d": 0.8, "Co 3d": 0.82}}, "ground_state": {"method": "r²SCAN", "program": "our DFT code", "energy_above_hull_meV_per_atom": 121, "magnetic_order": "ferromagnetic", "kind_of_order_is_decided_in_this_method": false}, "notes_on_the_results": {"notes": ["Within 1.5 eV of the Fermi level the density of states, per eV and atom and averaged over about 0.1 eV, is highest (1.38) at the upper end of that range. Within 1.5 eV of the Fermi level it is lowest (0.83) at −0.10 eV.", "The remaining notes are on the crystal's structure and ground state.", "The magnetic order is undecided, since the lowest states are too close to rank with confidence."]}, "run_times": {"this_property": ["Our DFT code, r²SCAN single point with density of states (12 atoms, 405 k-points, 2,304-point k-mesh for the density of states, spin-polarised): 3.7 min on 16 vCPUs (AMD EPYC)."]}}